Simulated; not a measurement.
{"step": "ScI3* + SiI3* → ScI2* + SiI4*", "face": "ScSi(010)", "about": "Part of a network of reactions for the thermal atomic layer deposition of ScSi on itself. The slab was cut from the crystal at rev-vdW-DF2's lattice (a = 3.975, b = 9.870, c = 3.658 Å), and is 7.6 Å thick, with its lowest 50% of atoms held and Sc and Si outermost. In rev-vdW-DF2 it had the lowest surface energy of 26 endings of 9 low-index faces that aren't polar, each in its smallest cell, at chemical potentials midway between those of the film's equilibria with its two neighbouring solids. In rev-vdW-DF2's tests of this slab with Cl, CO and an adatom, a finer k-mesh than the energies' moved an energy of adsorption by up to 0.01 eV (0.6%), a wider cell (where the site was the same) by 0.007 eV (0.3%), and more held layers by 0.02 eV (1.1%), where the percentages are of those energies' mean size. Its low work function can bring the program's warning of density in the vacuum, but 7.5 Å more vacuum moved the energies of HN(CH₃)₂, CH₃ and Br by at most 0.001 eV (0.1% of their binding).", "method": "Plane-wave PAW DFT in our DFT code. rev-vdW-DF2 made the structures and vibrations, from starts that learned potentials proposed, and r²SCAN+rVV10, optB88-vdW and RPBE are single points on those structures. optB88-vdW is close kin to rev-vdW-DF2, so their agreement shows little, and RPBE has no dispersion, so it binds large fragments too weakly. A star marks what is adsorbed. Each fragment is alone in its cell on a clean face, where a film that grows is crowded and rough. Energies are electronic, with no zero-point energy unless they say so. The slab is Sc32Si32, with its lowest 32 atoms held, in a cell of 1.16 nm² by 25 Å, with a dipole correction. Its k-mesh is 2×2 shifted for structures and 3×3 for energies, which are extrapolated from a Gaussian smearing of 0.2 eV. Each energy had a search for lower electronic states. rev-vdW-DF2's also tested for a magnet, and the other methods have spin only where it found one. Reactants and products are each at their lowest found, and apart, from runs that aren't among those timed here. For a metal complex that any cycle doses, a whole silane, H2, O2, O3 and N2O, that is only among the forms in which it lands from the gas.", "search": "The learned potential PET-MAD began 36 scans and 80 guesses with the bonds half made, and refined the lowest.", "known_errors": ["Against 9 binding energies of H, O and small molecules on Ru, Rh and Ir, derived from measurements, the mean absolute error was 0.33 eV (29% of the mean size) in rev-vdW-DF2, 0.49 (43%) in r²SCAN+rVV10, 0.33 (29%) in optB88-vdW and 0.29 (25%) in RPBE. In rev-vdW-DF2, all of them were too strong. RPBE's error is mostly that of NH₃ and two alkanes, which it binds too weakly or not at all. In rev-vdW-DF2, 7 differences between them of over 0.2 eV (0.61 on average) were 25% off, and 100% had the right sign. So rev-vdW-DF2 missed our pass mark (0.2 eV and 25%, with differences under 50% off and 85% right in sign). Trends between faces are barely tested. No measured case had a halogen, a precursor or a large ligand, or was on Mo or a compound.", "In all 26 whole reactions that were checked against tabulated enthalpies (of metal halides, carbonyls and RuO₄), all four methods put the way from the gaseous precursor to the film too far uphill, by a mean 1.6 to 1.9 eV a molecule (47% to 57% of the mean size). Their spread doesn't show this error, and how it's shared among the steps is unknown.", "A random 162 steps were searched again on PET-MAD alone, about three times as hard and from another seed. In rev-vdW-DF2 its top was over 0.1 eV lower (about 14% of a typical barrier) in 24, and that much higher in 11. Only 10 of the lower ones were converged saddles that lead to the products, and those were at most 0.5 eV lower.", "As a test of the program alone, VASP made r²SCAN+rVV10 single points on the same structures for 1099 steps of smaller fragments without spin. Its barriers differed from our DFT code's by a mean 0.004 eV (0.6% of their mean size), and by at most 0.03."], "outcome": "Its barrier is unknown, which doesn't show that the step is slow. The search with the potential found no path from these reactants to these products.", "notes": ["SiI4* has no energy, as it relaxed to SiI3* + I*."], "run_times": ["a search for a fragment's poses with the learned potential PET-MAD (68 atoms): 453 s on 16 vCPUs (AMD EPYC).", "a search for a step's saddles with the learned potential PET-MAD (72 atoms): 1,023 s on 16 vCPUs (AMD EPYC)."]}